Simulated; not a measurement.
{"formula": "Pt2CrS6", "space_group": "C2/m", "property": "band gap", "method": {"name": "HSE06, without phonons or spin–orbit coupling", "program": "dft", "known_error": "In our tests HSE06 left no gap in two magnets that are measured to have one of about 1 eV or more."}, "notes": ["The calculation keeps the crystal's symmetry, so it could miss a gap that needs orbitals or charges to order, or atoms to pair.", "The remaining notes are on the crystal's structure and ground state.", "Without a U, r²SCAN+rVV10 can turn an insulating sulfide or selenide with moments into a metal, as r²SCAN did GaV₄S₈ in our tests, though most such metals had no gap in HSE06 either.", "r²SCAN+rVV10 can give a metal moments that are too large, or that the real one lacks, and can choose the wrong order."], "caution": "The crystal's structure or ground state is in some doubt; see the notes after the results.", "values": {"band_gap_eV": 0.0}, "structure": {"cell": {"a": 10.895, "b": 3.519, "c": 9.815, "beta": 115.24}, "sites": [["Pt", "4i", 0.3364, 0, 0.6703], ["Cr", "2a", 0, 0, 0], ["S", "4i", 0.0006, 0, 0.2435], ["S", "4i", 0.3259, 0, 0.4222], ["S", "4i", 0.3371, 0, 0.9127]], "relaxed_in": "r²SCAN+rVV10", "starting_structure": "a calculated one from the Alexandria database"}, "ground_state": {"method": "r²SCAN+rVV10", "program": "dft", "energy_above_hull_meV_per_atom": 76, "band_gap_eV": 0.0, "band_gap_with_spin_orbit_eV": 0.0, "magnetic_order": "ferromagnetic", "kind_of_order_is_decided_in_this_method": false}, "notes_on_the_results": {"notes": ["Neither spin has a gap at the Fermi level in HSE06.", "The remaining notes are on the crystal's structure and ground state.", "The magnetic order is undecided, since the lowest states are too close to rank with confidence."]}, "run_times": {"this_property": ["HSE06 single point with band energies, 2 runs (9 atoms, 120 k-points, bands at 15 k-points, spin-polarised): 57 to 62 s each on 16 vCPUs (AMD EPYC).", "PBEsol+U single point, 6 runs (9 atoms, 25 k-points, spin-polarised): 6 to 9 s each on 4 vCPUs (AMD EPYC), summing to 45 s.", "PBEsol+U search for the lowest filling of the orbitals (9 atoms, 25 k-points, spin-polarised, light settings): 6 s on 4 vCPUs (AMD EPYC).", "Together these used 35 vCPU-minutes."]}}